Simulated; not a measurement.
{"formula": "La2RuAuC", "space_group": "P4/mmm", "property": "electric field gradients and quadrupole couplings", "method": {"name": "r²SCAN", "program": "dft", "known_error": "In our tests on 74 crystals, 83 quadrupole couplings of various elements lay typically 10% from the measured ones, and within 25% four times in five, though small ones can be far off."}, "notes": ["Spin–orbit coupling is left out, which can move the gradients at and beside Au. In our tests it moved some heavy elements' by next to nothing, and Bi's in Bi₂Se₃ by over half."], "caution": "Some of these results are doubtful; see the notes after them.", "structure": {"cell": {"a": 5.342, "c": 3.885}, "sites": [["La", "2e", 0, 0.5, 0.5], ["Ru", "1a", 0, 0, 0], ["Au", "1c", 0.5, 0.5, 0], ["C", "1b", 0, 0, 0.5]], "relaxed_in": "r²SCAN", "starting_structure": "a calculated one from the Alexandria database"}, "values": {"sites": null}, "ground_state": {"method": "r²SCAN", "program": "dft", "energy_above_hull_meV_per_atom": 27, "magnetic_order": "none"}, "notes_on_the_results": {"notes": ["The gradients are for atoms at rest. Vzz is the tensor's principal value of largest size, in 10²¹ V/m², and η its asymmetry. C_Q is the size of eQVzz/h, for ¹⁹⁷Au, which has spin 3/2 and Q = +547 mb (Stone, IAEA, INDC(NDS)-0833, 2021). None is given as a value, since a gradient at Au didn't settle.", "The gradient at Au didn't settle, since its Vzz of about +0.46 changes by 0.28 on a coarser mesh of k-points.", "Vzz at other sites: La −27.1, Ru −33.7, C −3.81.", "At another element's site that isn't called unsure, a coarser mesh of k-points may change the gradient by up to a quarter, or by 0.04 × 10²¹ V/m² where it is small."]}, "run_times": {"this_property": ["r²SCAN single point with electric field gradients, 2 runs (5 atoms, 800 eV cutoff): 37 s (1,584 k-points) and 83 s (3,388 k-points) on 4 vCPUs (AMD EPYC)."]}}